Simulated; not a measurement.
{"formula": "HfNbMo14", "space_group": "Cmmm", "property": "orbital make-up of the electronic states", "method": {"name": "r²SCAN, with Löwdin's projections of the states", "program": "our DFT code", "known_error": "In our tests on 61 crystals, our DFT code and VASP agreed within 0.05 eV on a centre and 1 point on a share nine times in ten, but another choice of orbitals often changes a share by 10 to 60% of itself, and typically moves a centre by 0.1 eV, or by 0.3 for an early metal's d and 0.7 for a metal's p."}, "notes": ["Our DFT code projects the states on free atoms' orbitals, made orthogonal by Löwdin's method, and our own script averages over energy, so counts and shares are approximate.", "A shell's centre is the mean energy of the middle 80% of its filled states, over all its element's atoms, and its marks are the means around their 10% and 90% points. Its count includes its share of the bonds, so a formally empty shell has one too.", "Energies are from the Fermi level, and states are counted down to −17 eV. A shell may have gaps between its marks, so its centre is a mean and needn't be a level. Weight in a distant band can pull a mark far out, and the centre too.", "Densities of states are of both spins, and are converged to about 5%, except beside narrow peaks and in dips. Those at the Fermi level are averaged over about 0.1 eV, so beside a steep edge they take in its tail.", "The rest of the states lies in shells that aren't named, such as most elements' outer s, or in no orbital, as between the atoms. Most metals' empty p shells aren't projected on, so their neighbours' counts and shares take in part of that weight.", "These states are calculated without spin–orbit coupling, which would split Hf 5d."], "values": {"filled_shells": {"Hf 5d": {"electrons_per_atom": 3.1, "centre_eV": -2.29, "lower_mark_eV": -4.2, "upper_mark_eV": -0.7}, "Nb 4d": {"electrons_per_atom": 4.1, "centre_eV": -2.45, "lower_mark_eV": -4.3, "upper_mark_eV": -0.9}, "Mo 4d": {"electrons_per_atom": 5.2, "centre_eV": -2.71, "lower_mark_eV": -4.5, "upper_mark_eV": -1.0}}, "states_at_the_fermi_level_per_eV_per_atom": 0.5, "mean_states_per_eV_per_atom_in_ranges_from_the_fermi_level": {"−1.5 to 0 eV": 0.83, "−0.3 to 0 eV": 0.46, "0 to 0.3 eV": 0.6, "0 to 1.5 eV": 0.82}, "shares_at_the_fermi_level_percent": {"Mo 4d": 78, "Nb 4d": 4, "Hf 5d": 3, "the rest": 15}, "states_at_the_fermi_level_per_eV_per_atom_of_its_element": {"Hf 5d": 0.26, "Nb 4d": 0.33, "Mo 4d": 0.45}}, "structure": {"cell": {"a": 6.346, "b": 8.989, "c": 9.001}, "sites": [["Hf", "2a", 0, 0, 0], ["Nb", "2b", 0.5, 0, 0], ["Mo", "2c", 0.5, 0, 0.5], ["Mo", "2d", 0, 0, 0.5], ["Mo", "4e", 0.25, 0.25, 0], ["Mo", "4f", 0.25, 0.25, 0.5], ["Mo", "8n", 0, 0.2496, 0.2526], ["Mo", "8o", 0.2518, 0, 0.2585]], "relaxed_in": "r²SCAN", "starting_structure": "a calculated one from the Alexandria database"}, "ground_state": {"method": "r²SCAN", "program": "our DFT code", "energy_above_hull_meV_per_atom": 17, "magnetic_order": "none"}, "notes_on_the_results": {"notes": ["Within 1.5 eV of the Fermi level the density of states, per eV and atom and averaged over about 0.1 eV, is highest (1.59) at the lower end of that range. Within 1.5 eV of the Fermi level it is lowest (0.44) at −0.20 eV."]}, "run_times": {"this_property": ["Our DFT code, r²SCAN single point with density of states (16 atoms, 196 k-points, 1,352-point k-mesh for the density of states): 51 s on 16 vCPUs (AMD EPYC)."]}}